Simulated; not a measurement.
{"formula": "Sc2HfAl", "space_group": "P4/mmm", "property": "relaxed structure and formation energy", "method": {"name": "r²SCAN", "program": "dft", "known_error": "On alloys and other crystals with few anions or none in our tests, it missed measured formation enthalpies by 0.05 eV per atom and volumes by 1.5% on average. Its competing phases and elements may have used any of our builds. Put on one zero, their energies agreed within 0.13 meV per atom in nine of ten, but about one magnetic run in fifty ended in another state."}, "notes": ["A learned potential took the relaxation's first steps, and DFT finished it. No distortion of lower symmetry was looked for, except any that an order of spins or orbitals brings, so the crystal may be unstable against one.", "The values with spin–orbit coupling rest on a further run, with no atom moved. All the others leave it out.", "The hull is built from a list of measured and predicted phases of these elements, in the same method. Most of those were relaxed by a learned potential and then loosely by DFT, which in a few left the potential's cell as it was.", "In our tests the cohesive energies of 22 transition metals missed by 0.4 eV per atom on average, and a compound carries its elements' errors in proportion.", "The states at the Fermi level are averaged over about 0.1 eV.", "The formation energy is relative to hcp Sc (ferromagnetic in r²SCAN, unlike the real metal; the moments lower that metal by about 40 meV per Sc atom), hcp Hf and fcc Al.", "Our list of phases has no other structure of this formula, so none was compared."], "values": {"formation_energy_eV_per_atom": -0.218, "energy_above_hull_meV_per_atom": 66, "cohesive_energy_eV_per_atom": 4.72, "band_gap_eV": 0.0, "states_at_fermi_level_per_eV_per_atom": 0.83, "unenhanced_sommerfeld_coefficient_mJ_per_K2_per_mol_of_atoms": 1.95, "density_g_per_cm3": 5.74, "volume_Å3_per_atom": 21.35, "magnetic_order": "none", "formation_energy_with_spin_orbit_eV_per_atom": -0.22, "band_gap_with_spin_orbit_eV": 0.0, "states_at_fermi_level_with_spin_orbit_per_eV_per_atom": 0.85, "dimensions_of_bonding": 3, "is_polar": false, "nearest_neighbours_Å": {"Sc–Al": 2.97, "Sc–Hf": 3.17}, "neighbours": {"Sc": "4 Al at 2.97 Å, 4 Hf at 3.17 Å and 4 Sc at 3.23 Å [cuboctahedron]", "Hf": "8 Sc at 3.17 Å and 4 Hf at 3.23 Å [cuboctahedron]", "Al": "8 Sc at 2.97 Å and 4 Al at 3.23 Å [cuboctahedron]"}, "lowest_mixture_of_other_formulas": [{"formula": "Sc3Al", "space_group": "P6_3/mmc", "share_of_atoms": 0.655, "formation_energy_eV_per_atom": -0.295, "structure_is_from": "the Materials Project"}, {"formula": "Hf4Al3", "space_group": "P6/mmm", "share_of_atoms": 0.201, "formation_energy_eV_per_atom": -0.446, "structure_is_from": "the Materials Project"}, {"formula": "ScHf15", "space_group": "P-6m2", "share_of_atoms": 0.144, "formation_energy_eV_per_atom": -0.004, "structure_is_by_analogy": true}], "energy_above_that_mixture_meV_per_atom": 66}, "structure": {"cell": {"a": 3.229, "c": 8.194}, "sites": [["Sc", "2g", 0, 0, 0.2684], ["Hf", "1c", 0.5, 0.5, 0], ["Al", "1d", 0.5, 0.5, 0.5]], "relaxed_in": "r²SCAN", "before_relaxation": {"source": "a calculated one from the Alexandria database", "space_group": "P4/mmm", "cell": {"a": 3.218, "c": 8.245}, "sites": [["Sc", "2g", 0, 0, 0.2674], ["Hf", "1c", 0.5, 0.5, 0], ["Al", "1d", 0.5, 0.5, 0.5]]}}, "notes_on_the_results": {"notes": ["No lower state came from starting with parallel or opposed spins. The first, coarse run had moments, which died in the relaxation."]}, "run_times": {"relaxation_and_ground_state": ["The learned potential PET-MAD, first guess at the structure, which DFT may not use (4 atoms): 9 s on 4 vCPUs (AMD EPYC).", "r²SCAN single point, 11 runs: from 6 s (4 atoms, 384 k-points, spin-polarised, light settings) to 16 s (8 atoms, 192 k-points, spin-polarised, light settings) on 4 vCPUs (Intel Xeon), summing to 2.1 min.", "r²SCAN relaxation, 2 runs (4 atoms, 432 k-points, spin-polarised, 6 steps): 24 s each on 4 vCPUs (Intel Xeon).", "r²SCAN relaxation (4 atoms, 2,420 k-points, 5 steps): 9 s on 16 vCPUs (AMD EPYC).", "r²SCAN single point with band energies (4 atoms, 486 k-points, bands at 234 k-points): 8 s on 4 vCPUs (Intel Xeon).", "r²SCAN single point with density of states (4 atoms, 1,600 k-points): 18 s on 4 vCPUs (Intel Xeon).", "r²SCAN+SOC single point with density of states (4 atoms, 1,600 k-points): 8 s on 16 vCPUs (AMD EPYC).", "Together these used 18 vCPU-minutes."]}}